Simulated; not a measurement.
{"formula": "LiY4CuO8", "space_group": "Cmmm", "property": "band gap", "method": {"name": "HSE06, without phonons or spin–orbit coupling, but for the values that name the coupling", "program": "dft", "known_error": "In our one test on a compound with trivalent Cu, Ag or Au, the mixed-valent AgO, HSE06's gap was a few tenths of an eV narrower than the measured one, though it often overstates other metals' gaps between d levels."}, "notes": ["If this gap lies between the filled and the empty d levels of Cu, HSE06 may overstate it, since in pyrite it sets such levels over 1 eV farther apart than GW does (Zhang and Jiang, 2021, Front. Chem. 9, 747972).", "HSE06's band edges were sought on its k-mesh, at points where the ground state's bands lie at or near their edges, and where its own levels pointed to a narrower gap. So a place that symmetry doesn't fix is usually taken from those bands, and is only rough.", "Coordinates of k are in the reciprocal axes of the conventional cell."], "structure": {"cell": {"a": 5.417, "b": 11.59, "c": 5.417}, "sites": [["Li", "2a", 0, 0, 0], ["Y", "4i", 0, 0.35, 0], ["Y", "4j", 0, 0.1504, 0.5], ["Cu", "2c", 0.5, 0, 0.5], ["O", "8m", 0.25, 0.25, 0.2492], ["O", "8o", 0.2603, 0, 0.2605]], "relaxed_in": "r²SCAN", "starting_structure": "a guess, made by putting other elements into a known structure and scaling its cell"}, "values": {"band_gap_eV": 2.1, "gap_type": "indirect", "valence_top_at": "Γ", "conduction_bottom_at": "zone-boundary point k = (0.5, 0.5, 0.5)", "least_direct_gap_eV": 2.43, "least_direct_gap_at": "near k = (0.55, 0, 0.46)", "band_gap_with_spin_orbit_eV": 2.11}, "ground_state": {"method": "r²SCAN", "program": "dft", "energy_above_hull_meV_per_atom": 36, "band_gap_eV": 0.89, "magnetic_order": "none"}, "notes_on_the_results": {"notes": ["The gap with spin–orbit coupling is HSE06's, plus the 0.01 eV that the coupling adds to the gap in r²SCAN on this structure.", "In hindsight, the test on AgO probably shows no error of HSE06's."]}, "run_times": {"this_property": ["HSE06 single point with band energies (14 atoms, 90 k-points, bands at 7 k-points): 17 s on 16 vCPUs (Intel Xeon).", "r²SCAN+SOC single point with band energies (14 atoms, 96 k-points, with a search for the band edges over many further k-points): 11 s on 16 vCPUs (Intel Xeon).", "Together these used 7.5 vCPU-minutes.", "Of these, the runs added for a study of the band edges with spin–orbit coupling (methods run: r²SCAN+SOC) used 2.9 vCPU-minutes.", "A calculation may also rest on runs that weren't added for it."]}}